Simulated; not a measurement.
{"formula": "BaZrO3", "space_group": "Imma", "property": "refractive index and optical absorption", "method": {"name": "r²SCAN by independent particles, moved to HSE06's gap, without excitons, local fields, phonons or spin–orbit coupling", "program": "dft", "known_error": "In our tests on 54 crystals with direct gaps over 1.2 eV, it missed the refractive index measured below the gap by 3% on average, while Abbe numbers were about a quarter too high, and absorption near the edge was often only half the measured."}, "notes": ["The remaining notes are on the crystal's structure and ground state.", "The gap in r²SCAN is typically 20 to 30% too narrow, by our tests."], "values": {"refractive_index_at_long_wavelengths": 2.04, "electronic_permittivity": 4.16, "refractive_index_at_589_nm": 2.08, "birefringence_at_long_wavelengths": 0.001, "birefringence_at_589_nm": 0.001, "abbe_number": 36, "onset_of_direct_absorption_at_1_per_μm_eV": 4.96, "onset_above_band_gap_eV": 0.26, "onset_of_direct_absorption_at_10_per_μm_eV": 5.5, "direct_absorption_at_589_nm_per_μm": 0, "efficiency_of_an_ideal_solar_cell_0.5_μm_thick_by_direct_absorption_percent": 0.0}, "measured": ["The measured optical gap is 4.76 eV, assuming an indirect gap, at an unstated temperature, from a Tauc plot of transmission, on a single crystal, for the crystal whose published structure has space group Pm-3m (Xin et al., CrystEngComm, 2019).", "A measured optical gap includes the effect of vibrations, which usually narrow it, by as much as 1 eV in the widest gaps. The exciton's binding lowers it too, and only some calculations include that. It can lie above a calculated one where the gap is indirect or forbidden, or where it is read from a Tauc plot, which depends on the kind of transition that is assumed.", "Measured on BaZrO3 (Pm-3m): electronic permittivity 4."], "structure": {"cell": {"a": 5.946, "b": 8.408, "c": 5.947}, "sites": [["Ba", "4e", 0, 0.25, 0.5], ["Zr", "4a", 0, 0, 0], ["O", "4e", 0, 0.25, 0.0098], ["O", "8g", 0.25, 0.5049, 0.25]], "relaxed_in": "r²SCAN", "starting_structure": "a calculated one from the Open Quantum Materials Database"}, "ground_state": {"method": "r²SCAN", "program": "dft", "energy_above_hull_meV_per_atom": 0, "magnetic_order": "none"}, "notes_on_the_results": {"notes": ["Every transition is moved up by 0.96 eV, which makes the least direct gap 4.70 eV, as in HSE06. That is also its band gap.", "The transition across r²SCAN's least direct gap, at Γ, is forbidden or nearly so: its Kane energy 2|p|²/m is under 0.01 eV. The first transition at that point whose mean Kane energy is 1 eV or more lies 0.22 eV higher.", "Up to 12 eV, the mean ε₂, smoothed, has peaks of 8.0 at 7.8 eV, 7.6 at 9.5 eV and 6.7 at 10.9 eV.", "The onsets share the error of HSE06's gap. In our tests on crystals other than halides to which it gave 4 to 6 eV, HSE06 missed 14 measured band gaps by 0.4 eV on average, nearly always too narrow, and 28 edges of absorption by as much, either way.", "The remaining notes are on the crystal's structure and ground state.", "The crystal's relaxation began in space group Pnma with 20 atoms in the primitive cell, and ended within 0.03 Å of the higher symmetry of space group Imma."]}, "run_times": {"this_property": ["HSE06 single point with band energies (10 atoms, 48 k-points, bands at 2 k-points): 14 s on 16 vCPUs (AMD EPYC).", "r²SCAN single point with independent-particle optics, 2 runs (10 atoms, 5×5×5 k-mesh): 10 s (1 k-point for the optics, 39 empty bands) and 3.1 min (52 empty bands) on 4 vCPUs (AMD EPYC).", "Together these used 17 vCPU-minutes."]}}